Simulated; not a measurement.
{"material": "amorphous C₇₈H₂₂ at 1.973 g/cm³", "family": "covalent amorphous films", "design": {"base": "C", "second": "H", "second_percent": 22, "third": null, "third_percent": 0, "fourth": null, "fourth_percent": 0, "packing": 66}, "nominal_atomic_percent": {"C": 78.0, "H": 22.0}, "method": "One cell of this glass, which learned potentials quenched from the melt and DFT then relaxed. One cell's values scatter about the glass's. Springs hindered gas molecules from forming while it was hot, and where there is Si they also hinder any O from bonding to C or H. The density is an input. So fast a quench leaves far more dangling bonds than a real film has, and the composition may really crystallise or unmix. VASP then calculated the cells in r²SCAN+rVV10 at one k-point, without spin. A cell counts as relaxed if no force is over 0.15 eV/Å. A learned potential proposes how the ions follow a strain or a field, and directions in which it slides are pinned. That can leave one cell's modulus a fifth too high. The moduli are Voigt's averages, an upper bound. Neighbours are counted within 0.4 Å of the sum of their covalent radii but not across four-membered rings, and their means are over the atoms other than hydrogen. The mean bond length averages each kind of bond's median, and leaves out bonds to hydrogen. The formation energy is from the elements' crystals and molecules, whose runs had their own cutoff and k-meshes, with no correction. The electrons' responses are plain r²SCAN's. The spectrum is of independent electrons on a finer mesh, with the empty bands raised by HSE06's shift. The index is at 633 nm, from ε∞ in a finite field, with that spectrum's dispersion. A defect's absorption can pull a cell's index below √ε∞.", "check_against_measurements": {"summary": "Against measurements on deposited films, at their measured densities, this method's mean error, and its root-mean-square error in a change, were: Young's modulus 15% high and 31% (9 cases, and 4 with no value); index 31% high and 76% (10 cases, and 7 with no value); dielectric constant κ 4% low and 23% (13 cases, and 1 with no value). Over amorphous materials of all sorts, they were 1% high and 2% for 50 bond lengths, and 1% high and 13% for 53 coordination numbers. The index did no better than predicting no change. No formation energy or thermal conductivity was compared.", "properties": {"Young's modulus": {"bar": "missed, with an error in a change of 31%, against a bar of 22% and 143% for predicting no change", "least_change_taken_as_resolved": "37%"}, "dielectric constant κ": {"bar": "missed, with an error in a change of 23%, against a bar of 15% and 40% for predicting no change", "least_change_taken_as_resolved": "27%"}, "mean bond length": {"bar": "missed, with an error in a change of 2.7% among films, against a bar of 2% and 22% for predicting no change", "least_change_taken_as_resolved": "4%"}, "mean coordination number": {"bar": "missed, with an error in a change of 13% (15% among films), against a bar of 10% and 69% for predicting no change", "least_change_taken_as_resolved": "17%"}}, "failed": {"refractive index": "an error in a change of 76%, against a bar of 3.5% and 18% for predicting no change"}}, "atoms_in_the_cell": {"C": 92, "H": 26}, "density_g_per_cm3": 1.973, "youngs_modulus_gpa": 166.884, "mean_coordination": 3.163, "mean_bond_length_angstrom": 1.437, "formation_energy_ev_per_atom": 0.342, "pressure_gpa": 4.066, "bulk_modulus_gpa": 126.605, "shear_modulus_gpa": 65.173, "hse06_gap_between_levels_at_gamma_ev": 0.479, "failures": ["It gave no response to a field. Its gap in r²SCAN is under 0.25 eV, which is too narrow for a finite field."], "structure_from_the_learned_potential": {"cubic_cell_side_angstrom": 9.838, "positions_angstrom": {"C": [[1.196, 9.108, 9.032], [4.494, 5.684, 3.341], [6.868, 8.867, 6.954], [8.968, 2.985, 8.193], [3.952, 1.672, 6.593], [6.579, 9.823, 3.84], [6.339, 9.164, 9.658], [4.395, 0.393, 0.686], [6.176, 9.737, 2.305], [8.115, 8.465, 1.312], [6.964, 4.022, 5.801], [0.612, 3.625, 0.181], [7.596, 2.835, 7.904], [2.95, 0.46, 0.681], [7.596, 6.265, 4.235], [8.381, 8.446, 8.719], [1.704, 3.622, 9.131], [0.95, 2.794, 2.607], [5.199, 3.969, 0.703], [3.942, 6.717, 9.204], [9.766, 1.295, 5.899], [8.29, 4.605, 2.464], [1.561, 9.357, 6.509], [3.654, 5.999, 7.999], [1.193, 1.323, 2.474], [0.504, 6.23, 4.602], [2.596, 6.64, 7.367], [0.941, 7.727, 1.347], [5.133, 9.778, 9.452], [6.842, 5.355, 6.354], [6.894, 3.098, 9.093], [0.379, 3.569, 3.55], [8.913, 8.449, 0.153], [4.041, 5.434, 4.578], [4.058, 6.174, 0.592], [7.14, 8.5, 4.394], [3.957, 2.863, 4.489], [0.263, 3.734, 4.972], [0.461, 8.441, 0.265], [4.172, 2.864, 7.249], [2.886, 7.255, 6.163], [7.056, 8.656, 8.497], [0.06, 7.212, 2.306], [7.435, 1.609, 5.751], [8.507, 0.716, 6.215], [5.692, 2.876, 2.771], [4.214, 2.526, 3.045], [9.228, 8.446, 7.482], [7.126, 6.487, 5.57], [3.634, 6.744, 5.091], [7.59, 4.987, 3.681], [3.862, 4.632, 0.733], [2.367, 0.009, 9.364], [3.869, 0.988, 2.91], [5.941, 5.681, 7.419], [1.143, 0.681, 5.849], [0.177, 3.085, 7.31], [0.564, 6.044, 3.09], [6.865, 9.118, 1.19], [4.281, 7.034, 2.941], [6.87, 7.902, 5.717], [3.146, 3.967, 9.362], [0.036, 2.745, 5.909], [6.096, 3.69, 1.781], [7.204, 2.78, 6.49], [3.87, 1.65, 5.202], [5.512, 3.386, 9.356], [0.312, 5.046, 5.416], [4.157, 7.204, 1.599], [8.279, 9.328, 6.696], [6.671, 2.621, 3.817], [8.589, 7.738, 2.419], [4.048, 4.103, 5.169], [2.622, 8.648, 5.918], [0.771, 8.968, 7.719], [9.174, 3.343, 9.539], [2.531, 0.628, 2.126], [4.919, 0.401, 1.991], [7.756, 7.521, 3.591], [3.726, 0.497, 4.33], [7.887, 3.432, 0.273], [4.199, 2.987, 8.725], [3.37, 9.026, 4.696], [4.272, 4.055, 6.54], [6.961, 1.419, 4.415], [7.078, 3.894, 4.417], [9.794, 4.693, 2.587], [1.42, 3.437, 7.779], [4.673, 5.25, 7.308], [0.87, 3.928, 1.581], [7.535, 3.919, 1.54], [3.818, 7.749, 4.123]], "H": [[5.014, 5.0, 2.721], [3.965, 2.015, 9.145], [0.18, 5.222, 6.474], [6.117, 6.563, 8.02], [3.995, 8.187, 1.197], [0.494, 0.991, 1.696], [1.796, 4.482, 1.617], [3.912, 7.795, 9.12], [2.179, 3.582, 7.038], [3.168, 4.837, 8.643], [0.828, 0.869, 3.394], [3.592, 3.05, 2.337], [1.629, 5.944, 2.862], [9.608, 6.987, 4.89], [5.574, 9.77, 4.292], [4.757, 9.79, 8.445], [2.342, 9.443, 2.474], [3.362, 4.504, 1.683], [1.85, 7.067, 8.018], [2.978, 0.148, 8.489], [1.45, 6.688, 4.903], [1.986, 7.46, 1.409], [9.253, 7.451, 7.018], [3.833, 0.749, 7.126], [1.863, 1.217, 5.265], [6.156, 9.67, 6.755]]}}, "structure_relaxed_by_dft": {"cubic_cell_side_angstrom": 9.838, "positions_angstrom": {"C": [[1.193, 9.1, 9.023], [4.459, 5.688, 3.316], [6.867, 8.866, 6.952], [8.963, 2.938, 8.206], [3.931, 1.705, 6.592], [6.578, 9.826, 3.841], [6.36, 9.198, 9.657], [4.409, 0.409, 0.68], [6.181, 9.739, 2.309], [8.127, 8.478, 1.32], [6.965, 4.02, 5.819], [0.613, 3.606, 0.184], [7.578, 2.805, 7.918], [2.955, 0.448, 0.674], [7.606, 6.26, 4.24], [8.384, 8.458, 8.72], [1.703, 3.64, 9.122], [0.912, 2.748, 2.613], [5.197, 4.0, 0.699], [3.959, 6.746, 9.186], [9.752, 1.281, 5.91], [8.293, 4.599, 2.46], [1.562, 9.355, 6.496], [3.645, 6.029, 7.975], [1.174, 1.283, 2.471], [0.505, 6.224, 4.619], [2.538, 6.602, 7.341], [0.95, 7.736, 1.359], [5.156, 9.815, 9.447], [6.878, 5.346, 6.374], [6.89, 3.075, 9.114], [0.368, 3.548, 3.565], [8.915, 8.46, 0.158], [4.045, 5.444, 4.572], [4.054, 6.209, 0.576], [7.143, 8.507, 4.41], [3.931, 2.879, 4.475], [0.252, 3.732, 4.982], [0.465, 8.429, 0.268], [4.165, 2.898, 7.242], [2.897, 7.266, 6.169], [7.062, 8.675, 8.498], [0.065, 7.201, 2.315], [7.423, 1.599, 5.766], [8.506, 0.711, 6.213], [5.698, 2.881, 2.768], [4.215, 2.535, 3.036], [9.226, 8.421, 7.478], [7.14, 6.482, 5.578], [3.665, 6.754, 5.097], [7.595, 4.985, 3.679], [3.853, 4.675, 0.726], [2.379, 9.813, 9.363], [3.876, 0.999, 2.901], [5.958, 5.683, 7.432], [1.136, 0.669, 5.839], [0.155, 3.101, 7.316], [0.569, 6.029, 3.096], [6.873, 9.131, 1.194], [4.272, 7.047, 2.929], [6.866, 7.895, 5.73], [3.148, 3.989, 9.353], [0.023, 2.745, 5.928], [6.095, 3.703, 1.779], [7.183, 2.768, 6.505], [3.852, 1.672, 5.198], [5.502, 3.39, 9.371], [0.264, 5.049, 5.442], [4.18, 7.233, 1.585], [8.28, 9.307, 6.688], [6.668, 2.624, 3.824], [8.599, 7.749, 2.434], [4.047, 4.122, 5.157], [2.648, 8.652, 5.928], [0.775, 8.954, 7.709], [9.179, 3.287, 9.552], [2.535, 0.614, 2.122], [4.923, 0.411, 1.99], [7.761, 7.524, 3.597], [3.736, 0.507, 4.333], [7.89, 3.378, 0.292], [4.202, 3.009, 8.719], [3.386, 9.037, 4.693], [4.274, 4.087, 6.524], [6.952, 1.419, 4.424], [7.078, 3.893, 4.427], [9.812, 4.672, 2.612], [1.404, 3.502, 7.762], [4.678, 5.291, 7.289], [0.871, 3.88, 1.593], [7.539, 3.899, 1.543], [3.839, 7.767, 4.12]], "H": [[4.962, 4.985, 2.701], [3.959, 2.028, 9.117], [0.063, 5.224, 6.492], [6.172, 6.526, 8.083], [4.05, 8.223, 1.189], [0.481, 0.938, 1.687], [1.813, 4.41, 1.649], [4.004, 7.826, 9.081], [2.145, 3.662, 7.003], [3.145, 4.855, 8.623], [0.816, 0.81, 3.39], [3.596, 3.055, 2.315], [1.638, 5.94, 2.863], [9.674, 7.04, 4.913], [5.567, 9.767, 4.289], [4.782, 9.824, 8.436], [2.363, 9.423, 2.477], [3.342, 4.558, 1.673], [1.825, 7.067, 8.004], [3.027, 0.047, 8.5], [1.487, 6.621, 4.916], [2.002, 7.501, 1.446], [9.252, 7.401, 7.051], [3.808, 0.788, 7.143], [1.846, 1.2, 5.23], [6.165, 9.687, 6.746]]}}, "run_times": ["melt and quenches on learned NEPs in LAMMPS, and an anneal on PET-MAD-S 1.6, 6 runs (118 to 119 atoms): 5,817 to 6,933 s each on 4 vCPUs (AMD EPYC).", "r²SCAN+rVV10 relaxation in VASP, 5 runs (118 to 119 atoms): 327 to 442 s each on 16 vCPUs (AMD EPYC).", "a step, with no result, 3 runs: 33 to 82 s each on 16 vCPUs (AMD EPYC, Intel Xeon).", "r²SCAN+rVV10 elastic constants in VASP, 5 runs (118 to 119 atoms): 574 to 1,176 s each on 16 vCPUs (AMD EPYC, Intel Xeon).", "HSE06 levels in VASP, 3 runs (118 atoms): 53 to 118 s each on 16 vCPUs (AMD EPYC).", "r²SCAN optical spectrum in VASP, 3 runs (118 atoms): 353 to 393 s each on 16 vCPUs (AMD EPYC)."]}